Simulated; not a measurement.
{"formula": "BaSr4Ca2", "space_group": "C2/m", "property": "plasma frequency and Fermi velocity", "method": {"name": "r²SCAN", "program": "The DFT code and BoltzTraP2 26.3.1", "known_error": "In our tests on 28 metals, its plasma frequencies missed the measured ones by 13% in the median and were mostly too high, most of all in the magnets Fe and FeSn, at 1.7 and 2.6 times the measured."}, "notes": ["BoltzTraP2 interpolated the bands from 3289 irreducible k-points. The sums over the Fermi surface are at 300 K, without spin–orbit coupling. The plasma frequency is Drude's, unscreened. All electrons are taken to have one mean free path λ, which isn't calculated. Correlations that make electrons heavier are left out.", "These are the figures of the magnetic order that is given, and can change much with that order."], "caution": "The crystal's structure or ground state is in some doubt; see the notes after the results.", "values": {"plasma_frequency_eV": 0.73, "rms_fermi_velocity_1e5_m_per_s": 1.72, "resistivity_times_mean_free_path_1e-16_ohm_m2": 173, "lowest_plasma_frequency_eV": 0.51, "highest_plasma_frequency_eV": 0.83, "resistivity_times_mean_free_path_along_best_axis_1e-16_ohm_m2": 135, "resistivity_times_mean_free_path_along_worst_axis_1e-16_ohm_m2": 326}, "structure": {"cell": {"a": 18.461, "b": 4.268, "c": 10.398, "beta": 111.39}, "sites": [["Ba", "2a", 0, 0, 0], ["Sr", "4i", 0.2836, 0, 0.8488], ["Sr", "4i", 0.4298, 0, 0.2966], ["Ca", "4i", 0.1471, 0, 0.4313]], "relaxed_in": "r²SCAN", "starting_structure": "a calculated one from the Alexandria database"}, "ground_state": {"method": "r²SCAN", "program": "dft", "energy_above_hull_meV_per_atom": null, "magnetic_order": "antiferromagnetic", "kind_of_order_is_decided_in_this_method": false}, "notes_on_the_results": {"notes": ["The plasma frequency is 0.83 eV along b, 0.80 at 7° from the normal to the bc plane and 0.51 at 7° from c, with a root mean square of 0.73. On their own k-mesh, these sums have 0.37 states per eV and atom at the Fermi level.", "The resistivity times λ is 135 × 10⁻¹⁶ Ω m² along b, 147 at 4° from the normal to the bc plane and 326 at 4° from c, with a harmonic mean of 173.", "The remaining notes are on the crystal's structure and ground state.", "The crystal's relaxation moved far from the starting structure.", "The magnetic order is undecided, since the lowest states are too close to rank with confidence. The spin density's absolute value adds up to 3.78 μB per formula unit, and the moments within atomic spheres, without their signs, to 0.03. Before it's relaxed, this state lies 32 meV per atom below the one without spin. DFT often gives a metal weak moments that the real one lacks, so this one's may not be real.", "The lowest ferrimagnetic state lies level with this one, with the full k-points and before either is relaxed.", "The energy above the hull has no value, since the competing phases weren't searched for spins that no one atom holds, which could lower them too."]}, "run_times": {"this_property": ["r²SCAN single point with band energies, 6 runs (7 atoms, 240 k-points, spin-polarised): from 4.4 min (bands at 144 k-points) to 8.8 min (bands at 320 k-points) on 4 vCPUs (Intel Xeon), summing to 41 min.", "r²SCAN single point with band energies, 5 runs (7 atoms, 240 k-points, spin-polarised): from 2.0 min to 3.6 min (both of those: bands at 1,096 k-points) on 16 vCPUs (Intel Xeon), summing to 15 min.", "BoltzTraP2, band interpolation and Boltzmann transport, 4 runs (7 atoms, 14 bands): from 6 s (144 irreducible k-points) to 14 s (1,102 irreducible k-points) on 4 vCPUs, summing to 35 s.", "BoltzTraP2, band interpolation and Boltzmann transport (7 atoms, 14 bands, 3,289 irreducible k-points): 34 s on 32 vCPUs (AMD EPYC).", "Together these used 7.1 vCPU-hours."]}}